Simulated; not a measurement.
{"formula": "ZrMnNi", "space_group": "Imma", "property": "orbital make-up of the electronic states", "method": {"name": "r²SCAN, with Löwdin's projections of the states", "program": "our DFT code", "known_error": "In our tests on 61 crystals, our DFT code and VASP agreed within 0.05 eV on a centre and 1 point on a share nine times in ten, but another choice of orbitals often changes a share by 10 to 60% of itself, and typically moves a centre by 0.1 eV, or by 0.3 for an early metal's d and 0.7 for a metal's p."}, "notes": ["Our DFT code projects the states on free atoms' orbitals, made orthogonal by Löwdin's method, and our own script averages over energy, so counts and shares are approximate.", "A shell's centre is the mean energy of the middle 80% of its filled states, over all its element's atoms, and its marks are the means around their 10% and 90% points. Its count includes its share of the bonds, so a formally empty shell has one too.", "Energies are from the Fermi level, and states are counted down to −12 eV, or −17 for Zr 4d. A shell may have gaps between its marks, so its centre is a mean and needn't be a level. Weight in a distant band can pull a mark far out, and the centre too.", "Densities of states are of both spins, and are converged to about 5%, except beside narrow peaks and in dips. Those at the Fermi level are averaged over about 0.1 eV, so beside a steep edge they take in its tail.", "The rest of the states lies in shells that aren't named, such as most elements' outer s, or in no orbital, as between the atoms. Most metals' empty p shells aren't projected on, so their neighbours' counts and shares take in part of that weight.", "The remaining notes are on the crystal's structure and ground state.", "r²SCAN can give a metal moments that are too large, or that the real one lacks, and can choose the wrong order.", "r²SCAN's large moments on Mn made several metals' volumes over 5% too large in our tests."], "caution": "The crystal's structure or ground state is in some doubt; see the notes after the results.", "structure": {"cell": {"a": 5.054, "b": 5.158, "c": 7.013}, "sites": [["Zr", "4e", 0, 0.25, 0.6232], ["Mn", "4a", 0, 0, 0], ["Ni", "4c", 0.25, 0.25, 0.25]], "relaxed_in": "r²SCAN", "starting_structure": "a calculated one from the Alexandria database"}, "values": {"filled_shells": {"Zr 4d": {"electrons_per_atom": 3.2, "centre_eV": -2.21, "lower_mark_eV": -4.4, "upper_mark_eV": -0.4}, "Mn 3d": {"electrons_per_atom": 5.7, "centre_eV": -2.73, "lower_mark_eV": -4.2, "upper_mark_eV": -1.1}, "Ni 3d": {"electrons_per_atom": 8.8, "centre_eV": -2.39, "lower_mark_eV": -3.7, "upper_mark_eV": -1.2}}, "states_at_the_fermi_level_per_eV_per_atom": 0.73, "mean_states_per_eV_per_atom_in_ranges_from_the_fermi_level": {"−1.5 to 0 eV": 0.88, "−0.3 to 0 eV": 0.64, "0 to 0.3 eV": 0.83, "0 to 1.5 eV": 1.1}, "shares_at_the_fermi_level_percent": {"Zr 4d": 45, "Ni 3d": 20, "Mn 3d": 15, "the rest": 19}, "states_at_the_fermi_level_per_eV_per_atom_of_its_element": {"Zr 4d": 0.99, "Mn 3d": 0.33, "Ni 3d": 0.45}}, "ground_state": {"method": "r²SCAN", "program": "our DFT code", "energy_above_hull_meV_per_atom": 5, "magnetic_order": "ferrimagnetic"}, "notes_on_the_results": {"notes": ["Within 1.5 eV of the Fermi level the density of states, per eV and atom and averaged over about 0.1 eV, is highest (1.73) at +1.20 eV. It stays above half of that from +0.53 to +1.43 eV. Within 1.5 eV of the Fermi level it is lowest (0.61) at −0.20 eV.", "The remaining notes are on the crystal's structure and ground state.", "Learned potentials relaxed some other structures of this formula and put them higher, and DFT didn't calculate them, so one may still be lower."]}, "run_times": {"this_property": ["Our DFT code, r²SCAN single point with density of states (6 atoms, 10×10×10 k-mesh, 18×18×18 k-mesh for the density of states, spin-polarised): 35 s on 16 vCPUs (AMD EPYC)."]}}